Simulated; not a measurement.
{"formula": "Li3Ce2YSe6", "space_group": "C2/m", "property": "band gap", "method": {"name": "HSE06, without phonons or spin–orbit coupling", "program": "dft", "known_error": "We have no test on such magnets, and in our tests on 44 magnetic insulators of 3d metals HSE06 missed the measured gap by 0.7 eV on average."}, "notes": ["Coordinates of k are in the reciprocal axes of the conventional cell.", "The remaining notes are on the crystal's structure and ground state.", "r²SCAN leaves the 4f electron of trivalent Ce at the Fermi level, which can make an insulator a metal. A partly filled 4f shell has several states in r²SCAN, and a calculation can end in one that is up to 0.1 eV per atom above the lowest.", "r²SCAN can choose the wrong magnetic order, or give one to a crystal that really has none."], "caution": "Some of these results are doubtful; see the notes after them.", "structure": {"cell": {"a": 7.255, "b": 12.583, "c": 6.935, "beta": 110.24}, "sites": [["Li", "2a", 0, 0, 0], ["Li", "4g", 0, 0.3416, 0], ["Ce", "4h", 0, 0.1674, 0.5], ["Y", "2d", 0, 0.5, 0.5], ["Se", "4i", 0.2598, 0, 0.7539], ["Se", "8j", 0.2466, 0.3384, 0.7563]], "relaxed_in": "r²SCAN", "starting_structure": "a calculated one from the Alexandria database"}, "values": {"band_gap_eV": 2.49, "gap_type": "indirect", "valence_top_at": "Γ", "conduction_bottom_at": "zone-boundary point k = (0, 1, 0)", "least_direct_gap_eV": 2.92, "least_direct_gap_at": "zone-boundary point k = (0.5, 0.5, −0.5)"}, "ground_state": {"method": "r²SCAN", "program": "dft", "energy_above_hull_meV_per_atom": 0, "band_gap_eV": 0.88, "magnetic_order": "antiferromagnetic", "kind_of_order_is_decided_in_this_method": false}, "notes_on_the_results": {"notes": ["HSE06's result is from a start with the d or f orbitals filled another way.", "From the usual start a spin shrank or turned over, and the run ended within 1 meV per atom of it, with no atom moved.", "The remaining notes are on the crystal's structure and ground state.", "The magnetic order is undecided, since the lowest states are too close to rank with confidence.", "The gap depends on the order: in r²SCAN and on the same k-points, another state, with a net moment of 2.0 μB per formula unit, has a gap that is 0.11 eV narrower."]}, "run_times": {"this_property": ["HSE06 single point with band energies, 2 runs (12 atoms, 3×3×3 k-mesh, bands at 8 k-points, spin-polarised): 5.3 to 5.7 min each on 16 vCPUs (Intel Xeon).", "PBEsol+U single point, 2 runs (12 atoms, 12 k-points, spin-polarised): 16 to 20 s each on 4 vCPUs (Intel Xeon).", "PBEsol+U search for the lowest filling of the orbitals (12 atoms, 12 k-points, spin-polarised, light settings): 31 s on 4 vCPUs (Intel Xeon).", "Together these used 3.0 vCPU-hours."]}}